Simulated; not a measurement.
{"formula": "Ge3N4", "space_group": "Fd-3m", "property": "relaxed structure and ground state", "method": {"name": "B3LYP", "program": "dft", "in_general": "The crystal is relaxed with density functional theory in a plane-wave PAW code, using B3LYP, a hybrid functional that was fitted to molecules, with a fifth of exact exchange, with spin. DFT starts from a learned potential's guess (PET-MAD or PET-OMat) where that lies near the starting structure, and from the starting structure too where the guess goes far. A few collinear magnetic orders are tried wherever a moment survives, and the relaxation keeps the starting symmetry unless such an order lowers it. All this is at 0 K, for perfectly ordered crystals, without zero-point energy, spin–orbit coupling, a Hubbard U or long-range dispersion forces. Here r²SCAN relaxes each crystal first and searches its magnetic orders. B3LYP then relaxes it again on a coarser k-mesh, and its energy is corrected to the usual mesh by the change that r²SCAN shows between the two. In HSE06, where we tested it, that leaves an error of about 2 meV per atom in an insulator, and up to 20 in a metal. Where both functionals give a crystal no moments and a gap of over 0.15 eV, and r²SCAN shows that the coarser mesh displaces its structure, that is corrected in the same way."}, "structure": {"origin_choice": 2, "cell": {"a": 8.276}, "sites": [["Ge", "8a", 0.125, 0.125, 0.125], ["Ge", "16d", 0.5, 0.5, 0.5], ["N", "32e", 0.2582, 0.2582, 0.2582]], "relaxed_in": "B3LYP", "starting_structure": "a calculated one from the Materials Project", "before_relaxation": {"space_group": "Fd-3m", "origin_choice": 2, "cell": {"a": 8.312}, "sites": [["Ge", "8a", 0.125, 0.125, 0.125], ["Ge", "16d", 0.5, 0.5, 0.5], ["N", "32e", 0.2582, 0.2582, 0.2582]]}}, "values": {"volume_Å3_per_atom": 10.12, "density_g_per_cm3": 6.42, "formation_energy_eV_per_atom": 0.237, "band_gap_eV": 3.66, "least_direct_gap_eV": 3.7, "magnetic_order": "none"}, "notes_on_the_results": {"notes": ["Relaxed Ge₃N₄: space group Fd-3m, 14 atoms in the primitive cell, 10.12 Å³ per atom, 6.42 g/cm³", "Neighbours: Ge1 has 4 N at 1.91 Å [GeN₄ tetrahedron]. Ge2 has 6 N at 2.00 Å [GeN₆ octahedron, angles 86 to 94°]. N has 4 Ge (1 at 1.91 and 3 at 2.00 Å). The shortest Ge–Ge distance is 2.93 Å.", "Formation energy: 0.237 eV per atom, from Ge (space group Fd-3m) and N₂ molecules.", "Magnetism: no moments.", "r²SCAN had relaxed the crystal to 9.90 Å³ per atom.", "Band gap (B3LYP): 3.66 eV, indirect, from a point near k = (0.56, 0.56, 0) to Γ. The least direct gap is 3.70 eV, at Γ. On this structure r²SCAN's gap is 2.48 eV, and its least direct gap is 2.50 eV. Here k is in the reciprocal axes of the conventional cell."]}, "run_times": {"this_calculation": ["r²SCAN single point, 4 runs (14 atoms): from 4 s (4×4×4 k-mesh) to 8 s (4×4×4 k-mesh, spin-polarised) on 4 vCPUs (AMD EPYC), summing to 24 s.", "r²SCAN relaxation (14 atoms, 4×4×4 k-mesh, 5 steps): 7 s on 4 vCPUs (AMD EPYC).", "B3LYP relaxation (14 atoms, 4×4×4 k-mesh, 5 steps): 29 s on 16 vCPUs (AMD EPYC).", "r²SCAN single point with band energies, 2 runs (14 atoms, 4×4×4 k-mesh): 6 s (bands at 9 k-points) and 9 s (bands at 33 k-points) on 4 vCPUs (Intel Xeon).", "B3LYP single point with band energies (14 atoms, 4×4×4 k-mesh, bands at 1 k-point): 25 s on 16 vCPUs (Intel Xeon).", "Together these used 17 vCPU-minutes."]}}